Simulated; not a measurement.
{"formula": "LaScCu10", "space_group": "Pmmm", "property": "Bader charges", "method": {"name": "r²SCAN, with Bader's analysis of the density", "program": "our DFT code", "known_error": "In our tests on over 100 crystals, our DFT code's and VASP's mean charges of an element differed by 0.01 e in the median, and by about 0.3 e at most, in perchlorates, where our DFT code's match a calculation with all the electrons."}, "notes": ["Sites are numbered by element in the order of the structure's list, and are given only where an element's atoms differ by 0.05 e or more.", "A Bader charge is not an oxidation state: in a salt it's usually smaller, and in an alloy it also counts how the atoms share the space.", "Our own script averages the atoms' charges, and gives any maximum of the density on a bond between two like atoms of a non-metal or metalloid to those atoms.", "Electrons between the atoms, as in an electride, count as an atom's unless the density has a maximum there."], "values": {"mean_charges_e": {"La": 1.47, "Sc": 1.66, "Cu": -0.31}, "charges_of_unlike_sites_e": {"Cu1": -0.27, "Cu2": -0.3, "Cu3": -0.34, "Cu4": -0.36, "Cu5": -0.28}, "mean_basin_volumes_Å3": {"La": 20.8, "Sc": 11.8, "Cu": 14.2}}, "structure": {"cell": {"a": 4.062, "b": 4.975, "c": 8.66}, "sites": [["La", "1a", 0, 0, 0], ["Sc", "1g", 0, 0.5, 0.5], ["Cu", "1d", 0.5, 0, 0.5], ["Cu", "1f", 0.5, 0.5, 0], ["Cu", "2q", 0, 0, 0.3444], ["Cu", "2r", 0, 0.5, 0.1825], ["Cu", "4v", 0.5, 0.2551, 0.2604]], "relaxed_in": "r²SCAN", "starting_structure": "a calculated one from the Alexandria database"}, "ground_state": {"method": "r²SCAN", "program": "our DFT code", "energy_above_hull_meV_per_atom": 18, "magnetic_order": "none"}, "run_times": {"this_property": ["Our DFT code, r²SCAN single point with Bader charges (12 atoms, 504 k-points): 1.9 min on 4 vCPUs (Intel Xeon)."]}}